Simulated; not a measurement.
{"property": "core-level binding energies and their shifts (XPS)", "surface": "bare Co(0001)", "species": "SiH4 (silane), after a reaction on the surface. It is split into SiH3 (bonded to the surface's Co) and H (bonded to the surface's Co). Within the adsorbate 1 Si–H bond opened.", "structure_from": "r²SCAN+rVV10 in our DFT code relaxed it, after a search with a learned potential. That search was for the whole adsorbate and met this product on the way, so other products may lie lower, and the barrier to it wasn't calculated. In that functional it lies at -2.32 eV from the clean slab and the free adsorbate.", "series": ["Core levels of the products of the adsorption of the hydrides of Si, P, S and Cl on bare Co(0001), changing the element", "Core levels of the products of the adsorption of the chlorosilanes on bare Co(0001), changing the number of Cl", "Core levels of the products of the adsorption of the methylsilanes on bare Co(0001), changing the number of methyl groups", "Core levels of the products of the adsorption of the dimethylaminosilanes on bare Co(0001), changing the number of amino groups", "Core levels of the products of the adsorption of SiHx on bare Co(0001), changing the number of H", "Core levels of the products of the adsorption of the compounds SiX4 on bare Co(0001), changing the ligands", "Core levels of the products of the adsorption of the compounds MH4 on bare Co(0001), changing the central atom M", "Core levels of the products of the adsorption of SiH4 on the close-packed faces of bare metals, changing the metal", "Core levels of the products of the adsorption of SiH4 on the metals, nitrides and oxides that meet in selective deposition, changing the surface"], "slab": "The slab was cut from the bulk crystal, with 4 atomic layers. The lowest 2 are held at the bulk's places. Here its cell has 64 Co, Si and 4 H in all, on 0.84 nm², which makes 1.19 of the added species per nm².", "definition": "A binding energy is the energy that takes one electron out of that atom's core shell, with the other electrons relaxed and the nuclei held, as in the main line of an X-ray photoelectron spectrum (XPS). It counts from the Fermi level. For a shift from a gas, the clean face's work function is added. A shift is this line less the other, so that a positive one is a higher binding energy. Its initial-state part is the change in the depth of the shell's Kohn–Sham level without a hole, and its final-state part is the rest, which is negative where the hole is better screened. Satellites, multiplets and vibrations are left out.", "method": "Plane-wave PAW DFT in VASP 6.6.1, in r²SCAN, RPBE and PBEsol, all on that one structure, with a cutoff of 450 eV, real-space projectors, Gaussian smearing of 0.15 eV, a shifted 3×3 mesh, and the Coulomb kernel cut off across the vacuum. The PAW files are Co, Si_GW and H. Each energy is the difference of two self-consistent total energies, with and without the hole (ΔSCF). The hole is spherical and has no spin, and the rest of the core is frozen. The runs are spin-polarised, with a free moment. The electron goes to the Fermi level. Our own classical correction, for a charge and its mirror image with the calculated dipole, takes out the repulsion of the hole's periodic images. Charges are Bader's, from critic2, and count the hole's own. They're only a rough guide to a shift, since a hole makes its atom's basin swell, and the border between two atoms of one element moves easily. So a species' gain of Bader electrons overstates what the hole draws from the slab, most of all where its atom is bonded to the surface. A bond here is a distance within about 0.4 Å of the sum of two covalent radii. For H that is 0.3 Å, so a line's fragment may be named without an H that bridges to the surface.", "scale": "The calculation gives only differences, so each functional is made to match one measured line of each element, which no shift depends on: Si 2p3/2 at 107.1 eV in SiH4 gas (our estimate from the 107.3 eV that Ozaki et al., 2016 give for Si 2p, which we take for the doublet's centre); Co 2p3/2 at 778.06 eV from the Fermi level in CoTe₂ (as given by Shelke et al., 2025).", "known_errors": "Our lab check was on faces of metals, clean and with atoms or small molecules. r²SCAN missed 19 measured shifts of the substrate's own top atoms by 0.07 eV on average, or 20% of their mean size (RPBE by 0.06 eV and PBEsol by 0.06 eV), and by 0.1 at most, and had the right sign in 15 of the 15 of 0.2 eV or more. It missed 34 binding energies by 0.20 eV on average, or 0.05% (RPBE by 0.26 eV and PBEsol by 0.27 eV), and by 0.7 at most. In a change of those from one species or surface to another it missed by 0.29 eV, or 23% of the changes' mean size. That met our own marks. It had no case like this one, with such a species on this sort of substrate, so these values' errors may be larger. The scale of Co is set in a metallic crystal, and carries over to other materials less well. On such scales r²SCAN's binding energies of gases were off from measurements by -0.1 to +0.1 eV for Sn, -1.2 to -0.3 eV for Ti, -1.1 to -0.3 eV for Cr, +0.3 to +0.4 eV for Fe and +0.2 to +0.9 eV for Co (at most 0.3%), and no other element was tested. A distance between such a line and another element's has that error too, and shifts between like compounds should be surer. On the molecules by which we chose the PAW files, r²SCAN's shifts differed on average from those of all-electron PySCF, whose whole core relaxes, by 0.18 eV for Si (7%; 6 molecules; 0.11 eV in the final-state part alone) and 0.04 eV for Co (5%; 2 molecules; 0.17 eV in the final-state part alone). In tests on Al, Cu or Ru, a line moved by 0.02 eV on average and 0.07 at most with the holes twice as far apart, at the same coverage (6 holes, in PBEsol); by 0.01 eV on average and 0.02 at most with a finer k-mesh (6 holes, in PBEsol); by 0.04 eV on average and 0.14 at most with a cutoff of 600 eV and exact projectors (6 holes, in r²SCAN). At the top of a tall species the holes' distance moved one by 0.11 eV. No thicker slab of a metal was tested. No shift of a surface species from a free molecule was checked against measurements, and such a one also has the error of the face's vacuum level. The lines are for this coverage, and include the field of the species in the other cells. In three PBEsol tests outside metals, a quarter of the coverage moved a line by 0.14 to 0.37 eV, or 14 to 27% of the species' change to the vacuum level. A line also depends on its structure: bonds 0.02 Å shorter moved one molecule's Hf 4f by 0.22 eV.", "substrate": {"about": "Its own lines are of a hole in a supercell of 36 atoms of the bulk crystal, at the slab's calculated lattice. The scales' crystals have lattices of their own, so even a pure metal's line can differ a little from the one that sets its scale.", "binding_energy_eV": {"Co 2p3/2": {"r²SCAN": 778.42, "RPBE": 778.29, "PBEsol": 778.35}}, "clean_face's_work_function_eV": {"r²SCAN": 5.01, "RPBE": 4.78, "PBEsol": 5.1}, "work_function_with_the_species_in_r²SCAN_eV": 4.59}, "lines": [{"line": "Si 2p3/2", "atom": "Si1", "which_is": "Si in SiH3, bonded to 3 H, and to 3 Co of the surface", "atoms_like_it_with_itself": 1, "bond_lengths_ang": {"H": [1.48, 1.69, 1.69], "surface Co": [2.25, 2.25, 2.25]}, "height_over_the_clean_face's_outermost_heavy_atom_ang": 1.8, "binding_energy_eV": {"r²SCAN": 99.66, "RPBE": 99.73, "PBEsol": 99.76}, "shifts": [{"from": "free SiH4's Si bonded to 4 H", "eV": {"r²SCAN": -2.43, "RPBE": -2.59, "PBEsol": -2.24}, "initial-state_part_in_r²SCAN_eV": 1.37, "final-state_part_in_r²SCAN_eV": -3.8}], "in_r²SCAN": {"bader_charge_without_and_with_the_hole_e": [1.65, 0.48], "species'_gain_of_bader_electrons_with_the_hole": 1.22, "correction_for_the_hole's_images_already_included_eV": -0.01}}, {"line": "Co 2p3/2", "atom": "Co2", "which_is": "surface Co bonded to H and 9 Co, and to Si of the species", "atoms_like_it_with_itself": 3, "bond_lengths_ang": {"H": [1.63], "Co": "2.42 to 2.59", "species Si": [2.25]}, "height_over_the_clean_face's_outermost_heavy_atom_ang": 0.1, "doubt": "The atom has a moment, so its measured line is split by the hole's spin, and this is only about the mean of those parts.", "binding_energy_eV": {"r²SCAN": 778.46, "RPBE": 778.32, "PBEsol": 778.35}, "shifts": [{"from": "the substrate's own line", "eV": {"r²SCAN": 0.04, "RPBE": 0.02, "PBEsol": 0.0}, "initial-state_part_in_r²SCAN_eV": -0.12, "final-state_part_in_r²SCAN_eV": 0.16}], "in_r²SCAN": {"bader_charge_without_and_with_the_hole_e": [-0.07, -0.13], "moment_without_and_with_the_hole_muB": [1.51, 0.37], "correction_for_the_hole's_images_already_included_eV": 0.0}}, {"line": "Co 2p3/2", "atom": "Co3", "which_is": "surface Co bonded to H and 9 Co", "atoms_like_it_with_itself": 2, "bond_lengths_ang": {"H": [1.77], "Co": "2.41 to 2.47"}, "height_over_the_clean_face's_outermost_heavy_atom_ang": 0.0, "doubt": "The atom has a moment, so its measured line is split by the hole's spin, and this is only about the mean of those parts.", "binding_energy_eV": {"r²SCAN": 778.38, "RPBE": 778.15, "PBEsol": 778.19}, "shifts": [{"from": "the substrate's own line", "eV": {"r²SCAN": -0.03, "RPBE": -0.14, "PBEsol": -0.16}, "initial-state_part_in_r²SCAN_eV": -0.05, "final-state_part_in_r²SCAN_eV": 0.02}], "in_r²SCAN": {"bader_charge_without_and_with_the_hole_e": [0.07, -0.06], "moment_without_and_with_the_hole_muB": [1.84, 0.48], "correction_for_the_hole's_images_already_included_eV": 0.0}}], "agreement_of_the_functionals": {"shifts_whose_sign_they_agree_on": 1, "shifts_whose_sign_they_disagree_on": 0, "other_shifts_within_0.1_eV_of_zero_in_one_or_more": 2, "their_mean_span": "0.17 eV, or 21% of the shifts' mean size"}, "clean_face's_top_atoms'_binding_energies_in_r²SCAN_eV": ["Co bonded to 9 Co, 0.0 Å deep: 778.28", "Co bonded to 12 Co, 1.9 Å deep: 778.47"], "structure": {"about": "In Å, with z along the outward normal. The atoms with lines are numbered, and the rest of the species and the slab's nearest atoms follow.", "cell_ang": [[9.853, 0.0, 0.0], [-4.927, 8.533, 0.0], [0.0, 0.0, 20.0]], "atoms": ["Si1 0.00 0.00 0.00", "Co2 -0.03 -1.48 -1.69", "Co3 -3.73 0.72 -1.77", "H 1.58 0.60 -0.10", "H -0.18 0.11 1.47", "H 0.26 -1.67 -0.10", "Co 1.26 0.77 -1.70", "H -2.48 1.43 -0.73", "Co -1.28 0.74 -1.70", "Co -4.96 1.44 -3.72", "Co -3.72 -0.69 -3.72", "Co -2.49 1.44 -3.72", "Co 1.21 -3.55 -1.81", "Co -1.27 -3.55 -1.81", "Co -0.03 -2.82 -3.72", "Co -6.17 0.73 -1.81", "Co 1.19 -0.69 -3.67", "Co -4.94 -1.41 -1.81", "Co -1.25 -0.69 -3.69", "Co -2.49 2.87 -1.77", "Co -4.96 2.86 -1.81", "Co -2.50 -1.42 -1.78", "Co 2.47 -1.43 -1.80", "Co 2.44 2.88 -1.81", "Co -0.02 2.87 -1.78", "Co 1.20 -4.96 -3.72", "Co 3.66 -0.69 -3.73", "Co 2.43 -2.82 -3.73", "Co -2.50 -2.82 -3.73", "Co -0.03 1.43 -3.69"]}, "run_times": ["the ground state of a slab in VASP, in PBEsol and then RPBE and then r²SCAN (69 atoms): 4,443 s on 16 vCPUs (AMD EPYC).", "a core hole of a slab in VASP, in PBEsol and then RPBE and then r²SCAN, 3 runs (69 atoms): 3,729 to 7,860 s each on 16 vCPUs (AMD EPYC)."]}